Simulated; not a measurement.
{"formula": "La3RuSn", "space_group": "P-1", "property": "Mössbauer parameters", "of": {"nucleus": "119Sn"}, "method": {"name": "r²SCAN", "program": "dft", "known_error": "In our tests its isomer shifts missed 27 measured ones by 0.12 mm/s on average, and its splittings were typically a quarter off, and too large for tin(II)."}, "notes": ["The parameters are for atoms at rest. Velocities are for the γ ray of 23.87 keV. The splitting has the sign of eQVzz, for the excited level's tabulated quadrupole moment Q of −132 mb (Stone, IAEA, INDC(NDS)-0833, 2021).", "The isomer shift is against CaSnO₃ or SnO₂, from the density at the nucleus by a straight line that is fitted to the measured shifts of 27 sites. How well it ranks similar crystals hasn't been tested.", "Spin–orbit coupling is left out, which can move the gradients at and beside Sn. In our tests it moved some heavy elements' by next to nothing, and Bi's in Bi₂Se₃ by over half."], "caution": "The crystal's structure or ground state is in some doubt; see the notes after the results.", "structure": {"cell": {"a": 6.156, "b": 7.011, "c": 6.989, "alpha": 85.48, "beta": 79.58, "gamma": 87.88}, "sites": [["La", "2i", 0.1397, 0.2077, 0.3525], ["La", "2i", 0.3215, 0.043, 0.8225], ["La", "2i", 0.3449, 0.524, 0.7694], ["Ru", "2i", 0.3707, 0.8137, 0.5282], ["Sn", "2i", 0.1583, 0.715, 0.2133]], "relaxed_in": "r²SCAN", "starting_structure": "a calculated one from the Alexandria database"}, "values": {"sites": {"Sn": {"isomer_shift_mm_per_s": 1.83, "quadrupole_splitting_mm_per_s": -0.5, "Vzz_1e21_V_per_m2": 5.86, "asymmetry": 0.39, "Vzz_axis": "at 17° to its shortest bond (to Ru)"}}}, "ground_state": {"method": "r²SCAN", "program": "dft", "energy_above_hull_meV_per_atom": 56, "magnetic_order": "none"}, "notes_on_the_results": {"notes": ["By Löwdin's projections, Sn's valence shell holds 1.39 s and 3.07 p electrons, of which the p orbital along the axis of Vzz holds 0.98 electrons, and the two across it 1.04 each on average. These counts move charge from anions to cations, so they compare only between sites with like neighbours, and to about 0.03 electron. In our tests an imbalance of under 0.2 electron followed the gradient poorly. In a few test crystals an s electron was worth about +3.6 mm/s of shift, and a p electron −0.4.", "The remaining notes are on the crystal's structure and ground state.", "The crystal lies 56 meV per atom above another structure of this formula, one built by analogy with a form of La₃RhSn, in space group Pnma."]}, "run_times": {"this_property": ["r²SCAN single point with electric field gradients, 2 runs (10 atoms): 73 s (672 k-points) and 1.8 min (1,404 k-points) on 16 vCPUs (Intel Xeon).", "r²SCAN single point (10 atoms, 320 k-points): 33 s on 16 vCPUs (Intel Xeon).", "Together these used 58 vCPU-minutes."]}}